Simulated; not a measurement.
{"formula": "MgZrO3", "space_group": "R3c", "property": "band gap", "method": {"name": "HSE06, without phonons or spin–orbit coupling, but for the values that name the coupling", "program": "dft"}, "notes": ["HSE06's band edges were sought on its k-mesh, at points where the ground state's bands lie at or near their edges, and where its own levels pointed to a narrower gap. So a place that symmetry doesn't fix is usually taken from those bands, and is only rough.", "Coordinates of k are in the reciprocal axes of the conventional cell."], "caution": "The crystal's structure or ground state is in some doubt; see the notes after the results.", "structure": {"cell": {"a": 5.288, "c": 14.237}, "sites": [["Mg", "6a", 0, 0, 0], ["Zr", "6a", 0, 0, 0.2119], ["O", "18b", 0.0326, 0.3642, 0.2724]], "relaxed_in": "r²SCAN", "starting_structure": "a calculated one from the Alexandria database"}, "values": {"band_gap_eV": 6.46, "gap_type": "direct", "valence_top_at": "near k = (0.32, 0.3, 0.02)", "conduction_bottom_at": "near k = (0.32, 0.3, 0.02)", "least_direct_gap_eV": 6.46, "band_gap_with_spin_orbit_eV": 6.44}, "ground_state": {"method": "r²SCAN", "program": "dft", "energy_above_hull_meV_per_atom": 48, "band_gap_eV": 5.31, "magnetic_order": "none"}, "notes_on_the_results": {"notes": ["The gap with spin–orbit coupling is HSE06's, less the 0.02 eV that the coupling takes from the gap in r²SCAN on this structure.", "The remaining notes are on the crystal's structure and ground state.", "Learned potentials relaxed some other structures of this formula and put them higher, and DFT didn't calculate them, so one may still be lower."], "on_the_method": {"known_error": "In our tests on 19 crystals other than halides to which it gave over 6 eV, HSE06 missed the measured gap, mostly an edge of absorption, by 0.65 eV on average, and was usually too narrow."}}, "run_times": {"this_property": ["HSE06 single point with band energies (10 atoms, 4×4×4 k-mesh, bands at 5 k-points): 12 s on 16 vCPUs (AMD EPYC).", "r²SCAN+SOC single point with band energies (10 atoms, 108 k-points, with a search for the band edges over many further k-points): 14 s on 16 vCPUs (AMD EPYC).", "Together these used 6.9 vCPU-minutes.", "Of these, the runs added for a study of the band edges with spin–orbit coupling (methods run: r²SCAN+SOC) used 3.7 vCPU-minutes.", "A calculation may also rest on runs that weren't added for it."]}}